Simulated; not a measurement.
{"formula": "C8H18Cl4Si2", "space_group": "P-1", "property": "phonon spectrum", "method": {"name": "harmonic phonons by finite displacements in r²SCAN+rVV10", "program": "The DFT code for the forces and phonopy 4.13 for the interpolation, with our own scripts for the force constants and sums", "known_error": "In our tests of r²SCAN on insulators without moments, the highest optical frequency at Γ, without any longitudinal shift, was typically 1.3% from the measured one (91 crystals) and the entropy at 298 K 1.2% (62), with nine in ten within about 6 and 4%, but one soft polar mode was 30% too low."}, "notes": ["The force constants are from frozen waves at 8 distinct wavevectors, on a superlattice that is at least 13 Å across.", "The LO–TO splitting is from Born charges and ε∞ found by perturbation theory with r²SCAN.", "The optical frequencies at Γ are without the shift of the longitudinal modes.", "The sums over the modes are given whether or not the crystal survives to each temperature, and leave out anharmonicity and thermal expansion.", "The low modes, which move whole molecules or free atoms against one another, weren't tested against measurement.", "An instability between the calculated wavevectors could be missed, as could a weak one to a uniform strain.", "The Debye temperature is that of a Debye spectrum with the same mean frequency, and can lie far from the usual one, which rests on the sound waves.", "The dispersion's lines are in the reciprocal axes of the conventional cell, and run from Γ up to the wave that doubles the primitive cell. A point with * is interpolated, which is least sure for the lowest branches, and can make a real mode imaginary. At ζ = 0 the longitudinal modes have their shift for that direction. Only the lowest and the highest modes are listed, and … stands for the rest.", "Wavevectors q are in the reciprocal axes of the conventional cell.", "The remaining notes are on the crystal's structure and ground state.", "In a crystal of molecules, the gap in r²SCAN+rVV10 was typically 35 to 45% narrower than by G₀W₀ in our tests."], "caution": "Some of these results are doubtful; see the notes after them.", "values": {"has_imaginary_modes": null, "highest_frequency_cm-1": 3103, "optical_frequencies_at_gamma_cm-1": [42, 47, 55, 68, 77, 80, 82, 97, 114, 134, 136, 143, 159, 163, 182, 187, 235, 244, 251, 265, 268, 270, 288, 298, 307, 308, 312, 348, 388, 393, 393, 399, 436, 473, 545, 545, 581, 615, 636, 823, 824, 952, 953, 955, 955, 963, 963, 1014, 1019, 1023, 1024, 1206, 1206, 1209, 1210, 1214, 1215, 1377, 1378, 1383, 1383, 1412, 1412, 1461, 1463, 1466, 1469, 1472, 1475, 1480, 1489, 1491, 1493, 1497, 1508, 3001, 3001, 3002, 3003, 3004, 3005, 3070, 3073, 3073, 3076, 3077, 3077, 3097, 3098, 3100, 3100, 3102, 3102], "highest_longitudinal_frequency_at_gamma_cm-1": 3103, "frequencies_at_zone_boundary_cm-1": {"q = (1/2, 0, 0)": [14, 38, 40, 44, 49, 57, 69, 82, 82, 88, 95, 114, 132, 136, 141, 160, 165, 180, 190, 235, 243, 249, 265, 266, 268, 295, 297, 304, 307, 311, 349, 384, 390, 396, 397, 436, 472, 547, 570, 582, 615, 636, 823, 825, 952, 953, 954, 955, 962, 965, 1016, 1018, 1022, 1026, 1206, 1206, 1209, 1210, 1214, 1219, 1378, 1378, 1383, 1383, 1411, 1413, 1459, 1462, 1464, 1467, 1467, 1478, 1487, 1488, 1491, 1491, 1504, 1504, 3001, 3001, 3002, 3004, 3005, 3005, 3071, 3073, 3073, 3075, 3076, 3078, 3097, 3098, 3100, 3101, 3102, 3103], "q = (1/2, 1/2, 1/2)": [21, 43, 47, 52, 57, 64, 65, 79, 79, 91, 99, 116, 131, 131, 134, 156, 164, 178, 183, 231, 239, 251, 257, 274, 281, 288, 292, 303, 309, 318, 353, 385, 391, 397, 398, 437, 471, 556, 556, 584, 615, 637, 824, 825, 952, 953, 953, 955, 963, 963, 1016, 1018, 1023, 1025, 1204, 1207, 1208, 1211, 1216, 1217, 1375, 1379, 1384, 1384, 1412, 1413, 1459, 1460, 1464, 1468, 1468, 1475, 1485, 1489, 1491, 1493, 1496, 1510, 3001, 3001, 3002, 3003, 3005, 3006, 3072, 3073, 3074, 3075, 3076, 3078, 3097, 3098, 3100, 3101, 3102, 3103], "q = (1/2, 0, 1/2)": [23, 37, 38, 53, 56, 60, 63, 79, 83, 89, 94, 113, 132, 135, 137, 161, 170, 180, 189, 233, 245, 246, 256, 272, 273, 289, 301, 305, 308, 310, 350, 388, 392, 395, 396, 436, 470, 555, 564, 583, 613, 638, 822, 826, 952, 953, 954, 955, 962, 964, 1012, 1021, 1024, 1025, 1206, 1208, 1209, 1210, 1213, 1219, 1376, 1377, 1383, 1383, 1410, 1415, 1461, 1463, 1464, 1467, 1467, 1473, 1486, 1489, 1490, 1494, 1502, 1507, 3001, 3001, 3002, 3004, 3005, 3006, 3071, 3073, 3074, 3076, 3076, 3078, 3097, 3098, 3100, 3101, 3102, 3103], "q = (0, 0, 1/2)": [27, 28, 33, 36, 51, 55, 56, 81, 85, 89, 104, 110, 131, 132, 135, 161, 171, 180, 186, 231, 247, 248, 260, 270, 272, 294, 297, 304, 308, 312, 355, 385, 392, 397, 400, 436, 480, 542, 549, 582, 614, 636, 823, 825, 951, 954, 955, 955, 963, 963, 1015, 1020, 1022, 1025, 1206, 1207, 1207, 1211, 1211, 1220, 1377, 1379, 1382, 1383, 1411, 1413, 1463, 1463, 1465, 1470, 1470, 1472, 1483, 1490, 1491, 1492, 1500, 1505, 3002, 3002, 3002, 3003, 3004, 3006, 3070, 3073, 3074, 3076, 3077, 3077, 3098, 3098, 3100, 3101, 3102, 3102], "q = (1/2, 1/2, 0)": [30, 38, 51, 52, 54, 64, 66, 76, 82, 88, 98, 114, 131, 132, 141, 154, 163, 181, 181, 230, 242, 248, 265, 265, 283, 284, 298, 302, 308, 316, 346, 391, 392, 394, 398, 437, 472, 550, 562, 582, 615, 637, 824, 824, 952, 953, 953, 955, 963, 963, 1013, 1020, 1023, 1026, 1206, 1207, 1209, 1210, 1213, 1216, 1376, 1380, 1384, 1384, 1410, 1413, 1459, 1461, 1465, 1465, 1470, 1471, 1486, 1490, 1492, 1493, 1499, 1508, 3001, 3001, 3002, 3003, 3005, 3006, 3072, 3073, 3074, 3074, 3076, 3078, 3098, 3098, 3100, 3101, 3102, 3102], "q = (0, 1/2, 0)": [31, 38, 42, 54, 60, 61, 72, 76, 84, 85, 105, 113, 131, 133, 139, 158, 164, 184, 185, 230, 240, 248, 265, 267, 280, 290, 291, 298, 308, 317, 348, 387, 393, 395, 397, 437, 478, 544, 550, 583, 619, 637, 824, 825, 952, 953, 954, 955, 962, 965, 1014, 1019, 1024, 1026, 1205, 1206, 1209, 1210, 1215, 1215, 1376, 1379, 1382, 1383, 1412, 1412, 1462, 1464, 1466, 1467, 1472, 1472, 1480, 1487, 1490, 1493, 1504, 1505, 3002, 3002, 3002, 3003, 3005, 3006, 3073, 3073, 3073, 3076, 3076, 3077, 3097, 3098, 3100, 3101, 3101, 3103], "q = (0, 1/2, 1/2)": [34, 37, 44, 57, 64, 66, 70, 78, 79, 89, 94, 116, 133, 133, 136, 157, 162, 184, 186, 231, 238, 254, 257, 275, 280, 283, 297, 300, 305, 317, 350, 387, 393, 393, 398, 436, 484, 540, 551, 584, 617, 637, 824, 825, 952, 953, 954, 955, 962, 965, 1014, 1020, 1023, 1027, 1203, 1208, 1209, 1210, 1214, 1217, 1375, 1378, 1382, 1383, 1411, 1413, 1463, 1464, 1464, 1468, 1473, 1475, 1481, 1489, 1490, 1492, 1502, 1505, 3002, 3002, 3002, 3002, 3004, 3007, 3072, 3073, 3074, 3075, 3076, 3077, 3097, 3098, 3100, 3101, 3101, 3103]}, "dispersion_cm-1": {"(ζ, 0, 0)": {"ζ = 0": [0, 0, 0, 42, 47, 55, 68, 77, 80, 83, 97, 114, 134, 136, 143, 159, 163, "…", 3098, 3100, 3101, 3102, 3103], "ζ = 1/4*": [15, 25, 38, 44, 49, 54, 63, 78, 82, 86, 96, 114, 132, 136, 142, "…", 3098, 3100, 3101, 3102, 3103], "ζ = 1/2": [14, 38, 40, 44, 49, 57, 69, 82, 82, 88, 95, 114, 132, 135, 141, "…", 3098, 3100, 3101, 3101, 3103]}, "(0, ζ, 0)": {"ζ = 0": [0, 0, 0, 42, 47, 55, 68, 77, 80, 82, 97, 114, 134, 136, 143, 159, 165, "…", 3098, 3100, 3101, 3102, 3102], "ζ = 1/4*": [20, 25, 38, 45, 54, 59, 67, 77, 83, 84, 100, 114, 132, 134, 141, "…", 3098, 3100, 3101, 3102, 3103], "ζ = 1/2": [31, 38, 42, 54, 60, 61, 72, 76, 84, 85, 105, 113, 131, 133, 139, "…", 3097, 3098, 3100, 3101, 3101, 3103]}, "(0, 0, ζ)": {"ζ = 0": [0, 0, 0, 42, 47, 55, 68, 77, 80, 82, 97, 114, 134, 136, 143, 159, 165, "…", 3098, 3100, 3101, 3102, 3102], "ζ = 1/4*": [16, 17, 33, 41, 44, 54, 61, 79, 84, 86, 99, 112, 133, 135, 138, "…", 3098, 3100, 3101, 3102, 3102], "ζ = 1/2": [27, 28, 33, 36, 51, 55, 56, 81, 85, 89, 104, 110, 131, 132, 135, "…", 3098, 3100, 3101, 3102, 3102]}}, "density_of_states": {"bin_width_cm-1": 200, "percent_of_modes": [20, 17, 5, 2, 8, 4, 10, 15, 0, 0, 0, 0, 0, 0, 0, 19]}, "mean_frequency_cm-1": 1152, "mean_frequency_by_element_cm-1": {"Si": 421, "C": 757, "H": 1627, "Cl": 171}, "debye_temperature_of_the_mean_frequency_K": 2210, "widest_gap_cm-1": 1491, "branch_groups": [{"branches": 12, "range_cm-1": [0, 117], "kinetic_energy_percent": {"Cl": 46, "C": 36, "H": 12}}, {"branches": 3, "range_cm-1": [130, 143], "kinetic_energy_percent": {"Cl": 61, "C": 26}}, {"branches": 2, "range_cm-1": [154, 171], "kinetic_energy_percent": {"Cl": 41, "C": 30, "Si": 14, "H": 14}}, {"branches": 2, "range_cm-1": [178, 190], "kinetic_energy_percent": {"Cl": 52, "C": 26, "Si": 12, "H": 11}}, {"branches": 11, "range_cm-1": [229, 318], "kinetic_energy_percent": {"H": 62, "C": 23, "Cl": 12}}, {"branches": 1, "range_cm-1": [346, 355], "kinetic_energy_percent": {"C": 36, "Si": 32, "H": 29}}, {"branches": 4, "range_cm-1": [384, 401], "kinetic_energy_percent": {"C": 57, "H": 36}}, {"branches": 1, "range_cm-1": [435, 438], "kinetic_energy_percent": {"Si": 32, "C": 29, "H": 22, "Cl": 17}}, {"branches": 1, "range_cm-1": [470, 489], "kinetic_energy_percent": {"Si": 41, "Cl": 39, "C": 12}}, {"branches": 2, "range_cm-1": [540, 571], "kinetic_energy_percent": {"Si": 68, "Cl": 29}}, {"branches": 1, "range_cm-1": [581, 584], "kinetic_energy_percent": {"Si": 75, "Cl": 16}}, {"branches": 1, "range_cm-1": [613, 619], "kinetic_energy_percent": {"C": 42, "Si": 34, "H": 21}}, {"branches": 1, "range_cm-1": [636, 638], "kinetic_energy_percent": {"Si": 49, "C": 34, "H": 16}}, {"branches": 2, "range_cm-1": [822, 826], "kinetic_energy_percent": {"C": 67, "H": 31}}, {"branches": 4, "range_cm-1": [951, 955], "kinetic_energy_percent": {"H": 53, "C": 47}}, {"branches": 2, "range_cm-1": [962, 965], "kinetic_energy_percent": {"H": 82, "C": 18}}, {"branches": 4, "range_cm-1": [1012, 1027], "kinetic_energy_percent": {"H": 68, "C": 32}}, {"branches": 6, "range_cm-1": [1203, 1220], "kinetic_energy_percent": {"C": 63, "H": 36}}, {"branches": 4, "range_cm-1": [1375, 1384], "kinetic_energy_percent": {"H": 83, "C": 17}}, {"branches": 2, "range_cm-1": [1410, 1415], "kinetic_energy_percent": {"H": 82, "C": 18}}, {"branches": 12, "range_cm-1": [1459, 1510], "kinetic_energy_percent": {"H": 96}}, {"branches": 6, "range_cm-1": [3001, 3007], "kinetic_energy_percent": {"H": 97}}, {"branches": 6, "range_cm-1": [3070, 3078], "kinetic_energy_percent": {"H": 91}}, {"branches": 6, "range_cm-1": [3097, 3103], "kinetic_energy_percent": {"H": 91}}], "zero_point_energy_meV_per_atom": 214.3, "vibrational_free_energy_meV_per_atom": {"50 K": 214, "100 K": 212, "200 K": 205, "298 K": 193, "600 K": 138, "1000 K": 27}, "vibrational_entropy_J_per_K_mol_atoms": {"50 K": 2.0, "100 K": 4.7, "200 K": 9.4, "298 K": 13.1, "600 K": 22.0, "1000 K": 30.8}, "isochoric_heat_capacity_J_per_K_mol_atoms": {"50 K": 2.8, "100 K": 5.2, "200 K": 8.3, "298 K": 10.4, "600 K": 15.3, "1000 K": 19.1}, "isochoric_specific_heat_at_298_K_J_per_g_K": 1.06, "mean_on_site_force_constant_N_per_m": {"Si": 365, "C": 765, "H": 222, "Cl": 107}, "rms_displacement_along_one_axis_at_298_K_Å": null, "rms_displacement_along_one_axis_at_0_K_Å": null, "rms_displacement_by_axis_at_298_K_Å": null}, "structure": {"cell": {"a": 6.581, "b": 7.354, "c": 8.675, "alpha": 94.83, "beta": 108.12, "gamma": 112.17}, "sites": [["Si", "2i", 0.017, 0.0192, 0.1405], ["C", "2i", 0.0645, 0.27, 0.255], ["C", "2i", 0.0688, 0.2548, 0.431], ["C", "2i", 0.1366, 0.6755, 0.8376], ["C", "2i", 0.3014, 0.4318, 0.2652], ["H", "2i", 0.1007, 0.8526, 0.5704], ["H", "2i", 0.1071, 0.403, 0.5001], ["H", "2i", 0.1075, 0.5299, 0.7697], ["H", "2i", 0.1447, 0.6612, 0.9635], ["H", "2i", 0.2061, 0.2114, 0.5003], ["H", "2i", 0.3087, 0.7872, 0.847], ["H", "2i", 0.3023, 0.4513, 0.142], ["H", "2i", 0.3322, 0.5764, 0.336], ["H", "2i", 0.4496, 0.3972, 0.328], ["Cl", "2i", 0.2882, 0.2038, 0.857], ["Cl", "2i", 0.2965, 0.9561, 0.2693]], "relaxed_in": "r²SCAN+rVV10", "starting_structure": "a measured one from the Crystallography Open Database"}, "ground_state": {"method": "r²SCAN+rVV10", "program": "dft", "energy_above_hull_meV_per_atom": 49, "magnetic_order": "none"}, "notes_on_the_results": {"notes": ["The mode of 14 cm⁻¹ at q = (1/2, 0, 0) is within the calculation's noise of zero, and so might be imaginary.", "The zone's boundary is listed only where a wave doubles the cell. The softest mode there has 44% of its kinetic energy on Cl, 34% on C and 15% on Si. H moves furthest.", "A mode at Γ or on the zone's boundary is too soft, beside the calculation's noise, to be sure of its frequency or that it's real, so the displacements are unsettled and may be far off, and the sums at 50 to 200 K are less sure than the rest.", "The remaining notes are on the crystal's structure and ground state.", "Its volume ends 6% smaller than in the measured structure from which it began. The calculation leaves out thermal and zero-point expansion."]}, "run_times": {"this_property": ["r²SCAN+rVV10 single point, 433 runs: from 6 s (32 atoms, 32 k-points) to 59 s (64 atoms, 16 k-points) on 16 vCPUs (Intel Xeon), summing to 2.0 h.", "r²SCAN DFPT permittivity and Born charges with their ground state (32 atoms, 36 k-points, further k-points of its own for the field's response): 17 s on 16 vCPUs (Intel Xeon).", "phonopy, phonon spectrum and thermal properties from given force constants (32 atoms): 18 s on 4 vCPUs (AMD EPYC).", "phonopy, phonon density of states from given force constants (32 atoms): 7 s on 4 vCPUs (AMD EPYC).", "phonopy, phonon dispersion from given force constants (32 atoms): 2 s on 4 vCPUs (AMD EPYC).", "Together these used 32 vCPU-hours."]}}